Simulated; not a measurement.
{"formula": "Ca(SeH)I", "space_group": "P6_3mc", "property": "refractive index and optical absorption", "method": {"name": "r²SCAN+rVV10 by independent particles, moved to HSE06's gap, without excitons, local fields, phonons or spin–orbit coupling", "program": "dft", "known_error": "In our tests on 54 crystals with direct gaps over 1.2 eV, it missed the refractive index measured below the gap by 3% on average, while Abbe numbers were about a quarter too high, and absorption near the edge was often only half the measured."}, "notes": ["Local fields would lower the index and the absorption most for light polarised perpendicular to its layers. In our tests on four layered semiconductors, that index less the one within the layers was 0.2 to 0.6 too high, so a large birefringence may be half the real one, and a small one many times too small or of the wrong sign. If p, d or f levels of I form a band edge, spin–orbit coupling mixes them, which can brighten a weak or forbidden transition, though not one that parity forbids.", "The remaining notes are on the crystal's structure and ground state.", "The gap in r²SCAN+rVV10 is typically 20 to 30% too narrow, by our tests.", "With spin–orbit coupling a gap in r²SCAN+rVV10 is usually too narrow, so it needn't be nearer the real one than the gap without."], "caution": "Some of these results are doubtful; see the notes after them.", "structure": {"cell": {"a": 4.538, "c": 13.048}, "sites": [["Ca", "2b", "1/3", "2/3", 0], ["H", "2a", 0, 0, 0.208], ["Se", "2a", 0, 0, 0.096], ["I", "2b", "1/3", "2/3", 0.3581]], "relaxed_in": "r²SCAN+rVV10", "starting_structure": "a calculated one, made by putting other elements into a structure from the Materials Project or the Crystallography Open Database and relaxing it with the learned potential PET-OMat"}, "values": {"refractive_index_at_long_wavelengths": 1.93, "electronic_permittivity": 3.72, "refractive_index_at_589_nm": 1.98, "refractive_index_at_589_nm_by_polarisation": {"across c": 1.99, "along c": 1.98}, "birefringence_at_long_wavelengths": 0.003, "birefringence_at_589_nm": 0.01, "abbe_number": 23, "onset_of_direct_absorption_at_1_per_μm_eV": 4.85, "onset_above_band_gap_eV": 0.33, "onset_of_direct_absorption_at_10_per_μm_eV": 5.11, "direct_absorption_at_589_nm_per_μm": 0, "efficiency_of_an_ideal_solar_cell_0.5_μm_thick_by_direct_absorption_percent": 0.0}, "ground_state": {"method": "r²SCAN+rVV10", "program": "dft", "energy_above_hull_meV_per_atom": 40, "magnetic_order": "none"}, "notes_on_the_results": {"notes": ["Every transition is moved up by 0.58 eV, which makes the least direct gap 4.77 eV, as in HSE06. The band gap in HSE06 is 4.52 eV, and without phonons nothing is absorbed between the two.", "The transition across r²SCAN+rVV10's least direct gap, at M, is weak: its Kane energy 2|p|²/m is 0.10 eV, as a mean over polarisations (0.00 across c and 0.31 along c). The first transition at that point whose mean Kane energy is 1 eV or more lies 0.74 eV higher.", "The polarisations' onsets lie close together: their spread, from where one reaches 1 per μm to where all do, is 0.02 eV.", "Up to 12 eV, the mean ε₂, smoothed by 0.1 eV, has peaks of 6.3 at 6.0 eV, 5.9 at 7.5 eV and 3.3 at 10.2 eV.", "Spin–orbit coupling, which is left out, narrows the least direct gap by 0.26 eV, and may move the onsets by as much.", "The onsets share the error of HSE06's gap. In our tests on crystals other than halides to which it gave 4 to 6 eV, HSE06 missed 14 measured band gaps by 0.4 eV on average, nearly always too narrow, and 28 edges of absorption by as much, either way."]}, "run_times": {"this_property": ["HSE06 single point with band energies (8 atoms, 32 k-points, bands at 1 k-point): 7 s on 16 vCPUs (AMD EPYC).", "r²SCAN+rVV10 single point with independent-particle optics (8 atoms, 108 k-points, 96 bands, k·p interpolation between the k-points): 86 s on 4 vCPUs (Intel Xeon).", "r²SCAN+rVV10 single point with independent-particle optics (8 atoms, 108 k-points, 1 k-point for the optics, 31 empty bands): 31 s on 4 vCPUs (Intel Xeon).", "Together these used 9.7 vCPU-minutes."]}}